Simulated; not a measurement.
{"formula": "Cu8SiSe6", "space_group": "Pmn2_1", "property": "point defect", "of": {"defect": "Cu vacancy", "site": ["Cu", "2a", 0, 0.0866, 0]}, "method": {"name": "HSE06 supercell at one k-point, with the atoms held where r²SCAN left them after a search in PBEsol, and corrected for its size", "program": "VASP 6.6.1, with our DFT code for the band gap and the permittivities, and pydefect 0.10.1 for the correction"}, "notes": ["A shallow level's depth isn't the hybrid's own, since the model takes its mass and permittivity from the study in r²SCAN.", "The remaining notes are on the crystal's structure and ground state.", "r²SCAN puts Cu's and Ag's filled d levels too high, so such a compound's gap is typically 0.6 to 1.1 eV too narrow, and can close."], "caution": "Some of these results are doubtful; see the notes after them.", "structure": {"cell": {"a": 7.23, "b": 7.201, "c": 10.213}, "sites": [["Cu", "2a", 0, 0.0866, 0], ["Cu", "2a", 0, 0.2516, 0.442], ["Cu", "4b", 0.2176, 0.601, 0.8134], ["Cu", "4b", 0.1886, 0.6492, 0.1274], ["Cu", "4b", 0.1868, 0.0032, 0.2069], ["Si", "2a", 0, 0.7547, 0.4762], ["Se", "2a", 0, 0.2838, 0.207], ["Se", "2a", 0, 0.5035, 0.6096], ["Se", "2a", 0, 0.7589, 0.9555], ["Se", "2a", 0, 1.0077, 0.6029], ["Se", "4b", 0.2396, 0.2519, 0.8557]], "relaxed_in": "r²SCAN", "starting_structure": "a measured one from the Crystallography Open Database"}, "values": {"host_band_gap_eV": 1.29, "stable_charges": [0, -1], "transition_levels": [{"charges": "0/-1", "above_valence_band_eV": 0.03, "below_conduction_band_eV": 1.26, "kind": "shallow acceptor"}]}, "ground_state": {"method": "r²SCAN", "program": "our DFT code", "energy_above_hull_meV_per_atom": 74, "magnetic_order": "none"}, "notes_on_the_results": {"notes": ["By its imaginary polar vibration the perfect crystal would distort at 0 K, and these numbers are for the undistorted form.", "Charges from +1 to −1 were calculated, in a supercell of 60 atoms whose images lie 10.2 Å apart. There, at one mean-value k-point, away from Γ, VASP relaxed twelve defect structures with PBEsol, and then, with r²SCAN, the best at each charge that the defect held. A relaxation stops, often at its first step in the second functional, once it is predicted to gain under 4 meV more in the first or 8 meV in the second, and that gain is counted. One that runs out of steps may have up to 50 meV left. The size correction (after Kumagai and Oba) uses a static permittivity taken as 16.4 to 18.5 by axis. In our DFT code's perturbation theory with r²SCAN a polar vibration is imaginary, at 25i cm⁻¹, so the crystal has no static permittivity of its own, and that vibration is taken as real and very soft. Of two sites it is on the one that is lowest at a charge of −1, by 0.08 eV in PBEsol. Its other charges were started only there, and on another site its levels may differ. Of the five sites that Cu has, only three were calculated.", "VASP then ran HSE06 on two of the defect's structures and on the perfect cell, with the atoms held. Those are the states that were stable in r²SCAN or might become so, and the hybrid hasn't tested any other charge. The valence-band top is the perfect cell's highest level, moved by r²SCAN's step from its k-point to the true top, and the gap of 1.3 eV is HSE06's by our DFT code.", "As the Fermi level rises through the gap, the defect's charge goes from 0 to −1. (0/−1) is shallow: no deeper state of its hole was found, and a hydrogen-like model with a calculated band mass of 0.77 free-electron masses binds it by roughly 0.034 eV. No positive state was found to be stable in the gap.", "Counting from the valence-band top, the study from r²SCAN's energies, in the same gap, has (0/−1) shallow, about 0.034 eV from the valence-band top by a hydrogen-like model.", "At a charge of −1, its 4 nearest Se (at first 2.40 to 2.57 Å away) move by up to 0.3 Å inwards, and its 2 nearest Cu (at first 2.58 Å away) move about 0.05 Å inwards.", "In HSE06 some of the charge is in a band at a charge of 0, so that state is left out.", "These further numbers aren't settled. A state at a charge of 0 isn't counted, since some of the charge is in a band. If it is counted, then by HSE06's own states, at 0 and −1, (0/−1) lies 11.51 eV inside the valence band. A level so far inside a band says little of the defect, since one of its two states is then far from the lowest at its charge. The energy of so spread a hole depends on the cell. At its one k-point, the perfect crystal's highest filled level lies 0.19 eV below the valence-band top, and the hole gains up to 0.12 eV by exchange with itself."], "on_the_method": {"known_error": "This sort of defect wasn't checked systematically, but donors' levels deeper than 0.1 eV were 0.3 eV from measured ones on average, and anion vacancies' 0.5 eV."}}, "run_times": {"this_property": ["Our DFT code, r²SCAN single point (30 atoms, 24 k-points): 47 s on 4 vCPUs (AMD EPYC).", "Our DFT code, HSE06 single point with band energies (30 atoms, 36 k-points, bands at 2 k-points): 11 min on 32 vCPUs (AMD EPYC).", "Our DFT code, r²SCAN single point with band energies (30 atoms, 32 k-points, bands at 4 k-points): 61 s on 4 vCPUs (AMD EPYC).", "Our DFT code, r²SCAN DFPT Γ-point phonons, permittivity and Born charges with their ground state (30 atoms, 72 k-points, further k-points of its own for the field's response): 12 min on 16 vCPUs (AMD EPYC).", "Our DFT code, r²SCAN DFPT Γ-point phonons with their ground state (30 atoms, 280 k-points): 26 min on 16 vCPUs (AMD EPYC).", "pydefect, finite-size charge corrections, 12 runs: 2 to 3 s each on 4 vCPUs, summing to 26 s.", "Its runs, timed or not, include those on the perfect crystal, and the semilocal search for the defect's structures."]}}